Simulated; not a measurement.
{"subject": "Segregation of C as an interstitial to the coincidence interface of C54 TiSi2(001) with Ru(0001)", "series": ["Guests as interstitials at the coincidence interface of C54 TiSi2(001) with Ru(0001), in which the guest changes", "C as an interstitial at the interfaces of TiSi2 (C54), in which the other material or the faces that meet changes"], "method": "Plane-wave PAW r²SCAN, at a cutoff of 450 eV, with no spin–orbit coupling, zero-point energy or entropy. The periodic cell has 132 sites and one guest for every 0.79 nm² of the interface, 9.5 Å from its images. Its size is fixed, and its second interface, whose atoms are held, is 14.9 Å away across the TiSi2. The learned potential PET-MAD proposed forms at the interface from 66 starts. r²SCAN relaxed 6 of those forms, mostly the likeliest to be lowest. The perfect crystal, in a cell of 96 sites, was searched likewise. Throughout, the perfect crystal included, the guest is an added atom. It may prefer another sort of site, which isn't compared here. A guest beside a vacancy wasn't tried, and a large one may lie lower there. Nor was it tried on the sites of the Ru or inside that, where it may lie lower. Relaxations ran to 0.015 eV/Å, looser than the program's default, on 6 k-points with a Gaussian smearing of 0.25 eV. Each energy is a single point on 31 k-points, at a smearing of 0.15 eV, with a search for lower electronic states, extrapolated to no smearing. In those the program solves a few k-points and interpolates to the rest, which isn't its default, and the search's trials take a coarser mesh. The other cells' meshes are about as dense. The other methods are such single points on r²SCAN's lowest structures, scaled to their own volume of TiSi2: PBEsol (390 eV, lengths × 0.996) and RPBE (390 eV, lengths × 1.0114). Neighbours are an element's atoms up to 1.25 times as far as its nearest. A segregation energy is a form's energy less that of the guest's lowest form in the perfect crystal, so a negative one means that the interface binds it. Whether the guest would dissolve or precipitate isn't tested.", "known_errors": "In our tests on 6 cases at interfaces, twice the area moved the lowest segregation energy by 0.04 eV on average (8% of the mean size, and at most 0.11 eV), and the change in the work of separation by 0.07 eV on average (8% of the mean size, and at most 0.18 eV). Harder searches on other potentials found a form over 0.05 eV lower, in the bulk or at the interface, in none of 20 random cases, and on the faces in 4 of 20. None of those tests had a compound wire or SiO2. An added guest in a conducting compound has many forms. ", "lab_check": "Too few measurements could be compared to pass or fail our segregation energies at interfaces. Against the only one, a loosely measured enthalpy at Al's interface with Al₂O₃, r²SCAN bound the guest too weakly, by 57% of the measured size.", "clean_interface": {"method": "r²SCAN", "surface_cells_of_wire_and_partner": [1, 3], "angle_between_their_shortest_lattice_vectors_deg": 29.9, "wire_strain_percent": 0, "partner_principal_strains_percent": [2.0, 1.4], "wire_thickness_A": 14.9, "partner_thickness_A": 8.4, "wire_atoms_in_a_full_layer": 12, "wire_atoms_added_at_the_interface": 0, "wires_outer_layers": [{"atoms": 12, "spacing_from_the_partners_first_layer_A": 1.99}], "pairs_across_the_interface": {"Si-Ru": {"shortest_A": 2.45, "within_3.08_A": {"pairs_per_nm2": 30.5, "mean_A": 2.51}}, "Ti-Ru": {"shortest_A": 2.61, "within_3.67_A": {"pairs_per_nm2": 15.3, "mean_A": 2.63}}}, "work_of_separation_J_m2": 4.92, "work_of_parting_one_layer_within_the_wire_J_m2": 3.43, "found_by": "learned potentials' searches over translations and the number of the wire's formula units, with the lowest forms relaxed in r²SCAN. The orientation and termination were chosen, and the interface was kept sharp."}, "in_the_perfect_crystal": [{"form": "interstitial", "r²SCAN": {"nearest_site_of_the_clean_cell_A": 1.63, "guest_to_neighbours_A": {"Si": [1.92, 1.92, 2.01, 2.01], "Ti": [2.51, 2.51, 2.57, 2.58]}, "guest_Voronoi_volume_A3": 8.9, "largest_move_of_the_host_A": 0.31, "guest_Bader_charge_e": -2.71}}, {"form": "interstitial", "r²SCAN": {"nearest_site_of_the_clean_cell_A": 1.44, "guest_to_neighbours_A": {"Si": [1.78, 1.78], "Ti": [1.89, 2.27, 2.27]}, "guest_Voronoi_volume_A3": 9.2, "largest_move_of_the_host_A": 0.36, "guest_Bader_charge_e": -2.46, "above_the_lowest_eV": 0.48}}], "at_the_interface": [{"form": "interstitial, 2.1 Å from the plane", "such_places_per_nm2": 5.09, "r²SCAN": {"nearest_site_of_the_clean_cell_A": 1.6, "guest_to_neighbours_A": {"Si": [1.93, 1.95, 1.97, 2.04], "Ti": [2.5, 2.54, 2.55, 2.59]}, "guest_Voronoi_volume_A3": 9.0, "largest_move_of_the_host_A": 0.38, "guest_Bader_charge_e": -2.69, "segregation_energy_eV": -0.72}}, {"form": "interstitial, 1.1 Å from the plane", "such_places_per_nm2": 5.09, "r²SCAN": {"nearest_site_of_the_clean_cell_A": 1.38, "guest_to_neighbours_A": {"Si": [1.82, 1.82], "Ti": [2.06, 2.09], "Ru": [2.14]}, "guest_Voronoi_volume_A3": 9.1, "largest_move_of_the_host_A": 0.44, "guest_Bader_charge_e": -2.36, "segregation_energy_eV": -0.53}}, {"form": "interstitial, 2.0 Å from the plane", "such_places_per_nm2": 5.09, "r²SCAN": {"nearest_site_of_the_clean_cell_A": 1.66, "guest_to_neighbours_A": {"Si": [1.9, 1.99, 2.0, 2.03], "Ti": [2.43, 2.5, 2.57, 2.57]}, "guest_Voronoi_volume_A3": 8.9, "largest_move_of_the_host_A": 0.28, "guest_Bader_charge_e": -2.65, "segregation_energy_eV": -0.16}}, {"form": "interstitial, on the plane", "such_places_per_nm2": 5.09, "r²SCAN": {"nearest_site_of_the_clean_cell_A": 1.78, "guest_to_neighbours_A": {"Si": [1.92, 1.95], "Ti": [1.97], "Ru": [1.98, 2.04, 2.05]}, "guest_Voronoi_volume_A3": 7.9, "largest_move_of_the_host_A": 0.16, "guest_Bader_charge_e": -1.88, "segregation_energy_eV": -0.07}}, {"form": "interstitial, on the plane", "such_places_per_nm2": 5.09, "r²SCAN": {"nearest_site_of_the_clean_cell_A": 1.74, "guest_to_neighbours_A": {"Si": [1.93, 1.93], "Ti": [2.01], "Ru": [2.01, 2.01, 2.04]}, "guest_Voronoi_volume_A3": 8.0, "largest_move_of_the_host_A": 0.19, "guest_Bader_charge_e": -1.9, "segregation_energy_eV": -0.05}}, {"form": "interstitial, 0.4 Å from the plane", "such_places_per_nm2": 5.09, "r²SCAN": {"nearest_site_of_the_clean_cell_A": 1.57, "guest_to_neighbours_A": {"Si": [1.9, 1.93], "Ti": [2.04], "Ru": [2.08, 2.12, 2.13]}, "guest_Voronoi_volume_A3": 8.5, "largest_move_of_the_host_A": 0.35, "guest_Bader_charge_e": -1.95, "segregation_energy_eV": 0.21}}], "lowest_form": {"segregation_energy_eV": {"r²SCAN": -0.72, "PBEsol": -0.67, "RPBE": -0.66}, "agreement": "The methods agree on the sign. In r²SCAN, PBEsol and RPBE the interface binds the guest. They span 0.06 eV, or 8% of the largest."}, "cohesion": {"method": "The cell is parted between its two materials by 13 Å of vacuum, with a dipole correction, and relaxed. The change in the work of separation is the guest's energy on the faces less that in its lowest form at the interface (Rice and Wang's measure), so a positive one strengthens it and a negative one embrittles it. This is ideal brittle parting, with no plasticity, and it matters only as far as the guest gathers there. r²SCAN relaxed 5 of the potential's forms on the faces. The two materials stay joined at the cell's second interface.", "lab_check": "This sort missed its lab check, of the sign of a guest's effect on adhesion. With the guest in the lowest form that counted on either face, r²SCAN (in some cases r²SCAN+rVV10) had the right sign in 12 of 13 cases where it lowers a measured adhesion, and in 6 of 11 where it raises one (3 of 11 before we found values on oxides' faces unsound, and stopped counting them). With the guest kept on the wire's face those were 9 of 13 and 9 of 11. Most of the measurements are loose, and a bare face can be far more reactive than a real one.", "with_the_guest_on_the_face_of_the_wire": {"form": "added, 0.4 Å beyond the outermost plane of the face of TiSi2", "r²SCAN": {"guest_to_neighbours_A": {"Si": [1.78, 1.78], "Ti": [2.25, 2.25, 2.46]}, "largest_move_of_the_host_A": 0.19, "guest_Bader_charge_e": -2.64, "change_in_work_function_eV": 0.18, "segregation_energy_eV": -2.31}, "change_in_work_of_separation_eV_per_guest": {"r²SCAN": -1.6, "PBEsol": -1.46, "RPBE": -1.56}, "at_this_coverage": {"r²SCAN": {"J_m2": -0.33, "percent_of_the_clean_work": -6.6}}, "agreement": "The methods agree on the sign. In r²SCAN, PBEsol and RPBE it lowers the work of separation of the interface. They span 0.14 eV, or 9% of the largest."}, "with_the_guest_on_the_face_of_the_other_material": {"form": "added, 0.9 Å beyond the outermost plane of the face of Ru", "r²SCAN": {"guest_to_neighbours_A": {"Ru": [1.92, 1.92, 1.92]}, "largest_move_of_the_host_A": 0.13, "guest_Bader_charge_e": -0.69, "change_in_work_function_eV": 0.2, "segregation_energy_eV": -2.08}, "change_in_work_of_separation_eV_per_guest": {"r²SCAN": -1.36, "PBEsol": -1.32, "RPBE": -1.44}, "at_this_coverage": {"r²SCAN": {"J_m2": -0.28, "percent_of_the_clean_work": -5.6}}, "agreement": "The methods agree on the sign. In r²SCAN, PBEsol and RPBE it lowers the work of this parting, which isn't the easiest. They span 0.12 eV, or 8% of the largest."}, "notes_on_the_results": {"doubts": ["The clean TiSi2 parts more easily within itself, so this isn't where the joint would break, and its own atoms may also gain by staying on the other face."]}}, "structure": {"about": "The lowest form at the interface, relaxed in r²SCAN, in Å, from the guest outwards. The interface is normal to z.", "cell": [[9.515, 0.0, 0.0], [4.715, 8.265, 0.0], [-1.969, -2.081, 23.231]], "atoms": "C 0.00 0.00 0.00; Si -1.21 -0.80 -1.28; Si 1.17 -0.75 1.37; Si 1.26 0.88 -1.23; Si -1.25 0.86 1.36; Ti -1.21 -1.96 0.97; Ti 1.23 -1.97 -1.03; Ti 1.11 2.07 1.01; Ti -1.15 2.09 -1.00; Ru 0.32 0.78 3.22; Si 0.07 -1.32 -3.25; Si 0.02 1.48 -3.22; Si 1.13 -3.35 1.21; Si -3.56 0.71 -1.06; Ru -2.05 -0.65 3.13; Si -1.16 -3.45 -1.06; Ru 0.28 -2.02 3.20; Si 3.51 0.79 1.21; Si 3.63 -0.57 -1.05; Si -3.57 -0.67 1.21; Si -1.21 3.48 1.21; Si 1.23 3.57 -1.02; Ti -2.35 0.10 -3.23; Ti 2.43 0.08 -3.22; Ti 3.53 -1.98 1.02; Ti -3.52 -2.00 -1.01; Ru 2.72 -0.64 3.18; Ti 3.60 2.13 -1.01; Ru -2.11 2.15 3.24; Ru 2.64 2.12 3.19; Ru 0.31 3.48 3.14; Si -2.29 -2.65 -3.19; Si 2.48 -2.64 -3.18; Si 2.37 2.81 -3.18; Si -2.39 2.81 -3.17; Ru -2.04 -3.37 3.09; Si -3.59 -3.36 1.21; Si 3.52 3.46 1.22; Ti 0.02 4.22 -3.18; Ru 2.71 -3.38 3.11; Ti 0.04 0.09 -5.34; Ru 1.10 -0.65 5.30; Ru -1.29 0.74 5.30; Ru -1.29 -2.02 5.27; Ru 1.09 2.13 5.30; Ru -4.46 -2.01 3.18; Si -4.75 -1.32 -3.18; Si 0.08 -2.67 -5.34; Si -2.36 -1.31 -5.33; Si 4.83 1.50 -3.19; Si 2.39 -1.32 -5.33; Ru 5.07 0.75 3.11; Si -2.31 1.50 -5.33; Si 0.00 2.84 -5.33; Si 2.45 1.49 -5.32; Ti 5.92 2.13 1.02; Ru 3.48 0.75 5.30; Ru 1.12 -3.40 5.29; Ru -3.66 -0.65 5.28; Ru -1.30 3.51 5.30; Ru -3.69 2.11 5.27; Ru 5.06 3.48 3.14; Si -5.92 -3.42 -1.05; Si 6.00 3.57 -1.05; Ti 4.78 4.22 -3.19; Ti 4.80 0.09 -5.31; Ti 2.40 4.22 -5.31; Ru 3.46 3.49 5.28; Ru -3.64 -3.39 5.28; Ru 0.31 0.73 7.35; Si -4.67 -2.65 -5.31; Si 1.29 -0.56 -7.45; Si -1.19 0.78 -7.46; Ru 0.30 -2.03 7.37; Ru -2.08 -0.65 7.35; Si 4.75 2.82 -5.32; Ti -1.13 -1.96 -7.44; Ti 1.23 2.18 -7.44; Ru 2.69 -0.65 7.35; Ru -2.10 2.11 7.38; Ru 2.67 2.11 7.38; Si -3.47 -0.56 -7.44; Ru -6.04 -2.02 5.26; Si 1.22 -3.35 -7.45; Si 3.58 0.78 -7.45; Si -1.12 3.58 -7.45; Ru -2.05 -3.40 7.35; Ti 3.63 -1.96 -7.44; Ru -4.45 0.73 7.35; Ru 0.33 -4.78 7.35; Ru -4.45 -2.03 7.38; Si -3.54 -3.35 -7.45; Si 3.64 3.57 -7.44; Ru 1.08 -0.67 9.44; Ru -1.29 0.73 9.49; Si -1.09 -0.57 -9.57; Si 1.18 0.80 -9.56; Ti 5.99 2.18 -7.44; Ru 1.09 2.10 9.52; Ru -1.27 -2.03 9.52; Ru -4.43 -4.77 7.35; Ti 7.15 4.22 -5.31; Ti 1.24 -1.95 -9.60; Ti -1.16 2.19 -9.60; Ru 3.47 0.73 9.49; Ru 1.11 -3.40 9.49; Ru -3.67 -0.67 9.44; Si -3.58 0.80 -9.56; Si 3.66 -0.57 -9.57; Si 1.26 3.57 -9.57; Ti -3.52 -1.95 -9.60; Ru -3.67 2.10 9.52; Ti 3.60 2.18 -9.60; Ru -6.81 -3.40 7.35; Ru -1.27 -4.80 9.44; Ru -3.65 -3.40 9.49; Si -1.22 4.93 -9.56; Si 3.53 4.93 -9.56; Si 0.40 0.71 11.42; Ru -6.02 -2.03 9.52; Si -2.02 -0.59 11.42; Si 2.74 -0.59 11.42; Ti 0.41 -2.02 11.59; Si 6.02 3.56 -9.57; Ti -1.99 2.11 11.59; Si -1.96 -3.42 11.42; Ti 2.77 2.11 11.59; Ru -6.03 -4.80 9.44; Si -4.36 0.71 11.42; Si 0.38 -4.72 11.42; Ti -4.35 -2.02 11.59; Si -4.38 -4.72 11.42; Si -6.72 -3.42 11.42"}, "run_times": ["relaxations with the learned potential PET-MAD, which propose the guest's sites, 3 runs (96 to 132 atoms): 152 to 210 s each on 16 vCPUs (AMD EPYC).", "r²SCAN relaxation, 23 runs (96 to 133 atoms): 79 to 1,290 s each on 8 vCPUs (AMD EPYC, Intel Xeon).", "r²SCAN single point, with a search for lower electronic states, in the DFT code, 3 runs (96 to 97 atoms): 330 to 567 s each on 8 vCPUs (AMD EPYC).", "PBEsol stresses of the perfect crystal, for its lattice, in the DFT code (6 atoms): 76 s on 16 vCPUs (AMD EPYC).", "PBEsol single point, with a search for lower electronic states, in the DFT code, 2 runs (96 to 97 atoms): 146 to 151 s each on 8 vCPUs (AMD EPYC).", "RPBE stresses of the perfect crystal, for its lattice, in the DFT code (6 atoms): 59 s on 16 vCPUs (AMD EPYC).", "RPBE single point, with a search for lower electronic states, in the DFT code, 2 runs (96 to 97 atoms): 133 to 175 s each on 8 vCPUs (AMD EPYC).", "r²SCAN single point, with a search for lower electronic states, in the DFT code (132 atoms): 785 s on 16 vCPUs (AMD EPYC).", "r²SCAN single point, with a search for lower electronic states, in the DFT code, 10 runs (132 to 133 atoms): 34 to 65 s each on one H200.", "PBEsol single point, with a search for lower electronic states, in the DFT code, 6 runs (132 to 133 atoms): 19 to 36 s each on one H200.", "RPBE single point, with a search for lower electronic states, in the DFT code, 6 runs (132 to 133 atoms): 17 to 25 s each on one H200."]}